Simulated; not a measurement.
{"formula": "Zr8CO3", "space_group": "C2/m", "property": "electric field gradients and quadrupole couplings", "method": {"name": "r²SCAN", "program": "dft", "known_error": "In our tests on 74 crystals, 83 quadrupole couplings of various elements lay typically 10% from the measured ones, and within 25% four times in five, though small ones can be far off."}, "notes": ["The gradients are for atoms at rest. Vzz is the tensor's principal value of largest size. A coupling is the size of eQVzz/h, for the isotope's tabulated quadrupole moment Q (Stone, IAEA, INDC(NDS)-0833, 2021). A site's number counts its element's sites in the structure's order."], "caution": "Some of these results are doubtful; see the notes after them.", "values": {"sites": {"Zr1": {"Vzz_1e21_V_per_m2": -7.88, "asymmetry": 0.15, "isotope": "91Zr", "quadrupole_coupling_size_MHz": 33.5, "highest_NQR_line_MHz": 10.0}, "Zr2": {"Vzz_1e21_V_per_m2": 1.46, "asymmetry": 0.02, "isotope": "91Zr", "quadrupole_coupling_size_MHz": 6.22, "highest_NQR_line_MHz": 1.87}, "Zr3": {"Vzz_1e21_V_per_m2": -8.39, "asymmetry": 0.08, "isotope": "91Zr", "quadrupole_coupling_size_MHz": 35.7, "highest_NQR_line_MHz": 10.7}, "C": {"Vzz_1e21_V_per_m2": 0.07, "asymmetry": 0.62}, "O1": {"Vzz_1e21_V_per_m2": -1.33, "asymmetry": 0.88, "Vzz_axis": "along a", "isotope": "17O", "quadrupole_coupling_size_MHz": 0.825, "highest_NQR_line_MHz": 0.223}, "O2": {"Vzz_1e21_V_per_m2": -1.15, "asymmetry": 0.94, "Vzz_axis": "along a", "isotope": "17O", "quadrupole_coupling_size_MHz": 0.714, "highest_NQR_line_MHz": 0.191}}}, "structure": {"cell": {"a": 10.484, "b": 6.582, "c": 7.734, "beta": 132.49}, "sites": [["Zr", "4i", 0.0388, 0, 0.3293], ["Zr", "4i", 0.4631, 0, 0.6664], ["Zr", "8j", 0.2071, 0.2469, 0.1643], ["C", "2a", 0, 0, 0], ["O", "2b", 0, 0.5, 0], ["O", "4f", 0.25, 0.25, 0.5]], "relaxed_in": "r²SCAN", "starting_structure": "a calculated one from the Alexandria database"}, "ground_state": {"method": "r²SCAN", "program": "dft", "energy_above_hull_meV_per_atom": 68, "magnetic_order": "none"}, "notes_on_the_results": {"notes": ["By Löwdin's projections, O1's p orbital along the axis of Vzz holds 1.67 electrons, and the two across it 1.65 each on average; O2's p orbital along the axis of Vzz holds 1.66 electrons, and the two across it 1.65 each on average. These counts move charge from anions to cations, so they compare only between sites with like neighbours, and to about 0.03 electron. In our tests an imbalance of under 0.2 electron followed the gradient poorly.", "At Zr1, Zr2, Zr3 and C, a coarser mesh of k-points may change the gradient by up to a quarter, or by 0.04 × 10²¹ V/m² where it is small.", "Where the asymmetry is near 1, Vzz's sign and axis say little."]}, "run_times": {"this_property": ["r²SCAN single point with electric field gradients, 2 runs (12 atoms): 11 s (448 k-points) and 17 s (960 k-points) on 16 vCPUs (AMD EPYC).", "r²SCAN single point (12 atoms, 448 k-points): 17 s on 16 vCPUs (AMD EPYC).", "Together these used 12 vCPU-minutes."]}}